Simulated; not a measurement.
{"material": "LaInO₃/BaZrO₃ on LaInO₃(001)", "family": "junctions of perovskite oxides", "design": {"substrate": "LaInO3", "face": "001", "first": "LaInO3", "second": "BaZrO3"}, "junction": "LaInO₃/BaZrO₃ on LaInO₃(001)", "structure": "perovskite", "substrate": "LaInO₃", "face": "(001)", "method": {"program": "dft", "version": "0.2.0 for most permittivities and relaxations of superlattices", "settings": "PAW at 520 eV. Each layer is relaxed in r²SCAN as a strained bulk crystal. Its band edges are those of a dielectric-dependent hybrid, which is PBE0 with its share of exact exchange set once to the inverse of the layer's electronic permittivity in r²SCAN. r²SCAN adds the shifts from a finer k-mesh and from spin–orbit coupling. The potentials at the atoms of an r²SCAN superlattice line up the two layers, whose middles are held while the interfaces relax, and the barriers are the mean of its two interfaces'."}, "check_against_measurements": {"summary": "The barrier for holes was compared with five measured junctions (Schafranek et al., 2011; Treske et al., 2015; Baniecki et al., 2017; Kim et al., 2019; Hoffmann et al., 2026), which are too few for a verdict. Two of the five are photoemission values that their authors think 0.3 and 0.4 eV too small, and two more junctions were left out since laboratories disagree. Its mean error was 0.58 eV in a value, more than the measured values' mean size of 0.34 eV, and 0.43 eV in a change between two junctions, which beats predicting no change (0.73 eV) only through one of the five. Two barriers calculated as 1.1 eV were measured as 0.16 and 0.30 eV, and one calculated as −0.54 eV as 0.15 eV. HSE06, which hadn't been chosen beforehand, did better on the same five, with 0.37 eV in a value and 0.16 eV in a change. The barrier for electrons did worse than predicting no change, with a mean error of 1.2 eV on six junctions, whose values were derived from valence offsets and gaps, or from tunnelling fits that their authors call underestimates (Kim et al., 2017 and 2019; Cho et al., 2021). Alloys and the gaps are unchecked.", "properties": {"barrier for holes": {"bar": "missed, with too few cases, an error in a change of 0.43 eV, against a bar of 0.35 and 0.73 for predicting no change, and an error in a value of 0.58 eV, against a bar of 0.17", "least_change_taken_as_resolved": "0.75 eV"}}, "failed": {"barrier for electrons": "an error in a change of 0.83 eV, against a bar of 0.13 and 0.27 for predicting no change"}}, "warnings": "An alloy is one small ordered cell, the interfaces are undoped, and the atoms don't vibrate. Whether a layer could be grown, or would relax its strain, separate or take another structure, is untested. Each bulk layer keeps a centre of inversion, so a ferroelectric is calculated unpolarised. The superlattice's free planes can polarise. In five junctions with a titanate, barring their moves in the plane changed the r²SCAN line-up by up to 0.05 eV. Relaxed in the DFT code's r²SCAN, eleven alloys' lattice constants lay from 0.1% below to 0.8% above the interpolated ones, so an alloy's strains can be out by that much. Two B cations in equal amounts are in rock-salt order, whose gap may be far from a random alloy's. The layers share an AO plane at one interface and a BO₂ plane at the other, and the barriers are the mean of the two. Those planes leave no charge even where the cations' valences differ, so any electron gas is left out.", "definitions": "The barrier for electrons is the second layer's conduction edge less the first's, and that for holes is the first's valence edge less the second's. Of the four methods, the last is the result, and the only one that the check against measurements speaks of. The substrate only sets the lattice in the plane. Strain is positive under tension, against a lattice that in an alloy is interpolated linearly between calculated ones.", "barriers_from_the_first_layer_into_the_second_eV": {"r²SCAN": {"electrons": -0.073, "holes": 0.408}, "HSE06": {"electrons": 0.003, "holes": 0.492}, "dielectric-dependent hybrid": {"electrons": 0.025, "holes": 0.486}, "that hybrid with spin–orbit coupling": {"electrons": -0.004, "holes": 0.489}}, "calculated_alignment": "between straddling and staggered, as one barrier is under 0.1 eV", "layers": [{"material": "LaInO₃", "is_an_ordered_model_of_an_alloy": false, "strains_along_the_cell_vectors_in_the_plane_percent": [0.0, 0.0], "principal_strains_in_the_plane_percent": [-0.0, -0.0], "strain_along_the_growth_percent": -0.03, "mean_bonds_A": {"In–O": 2.169}, "mean_B_O_B_angles_degrees": {"in the plane": 145.2, "across the plane": 142.3}, "electronic_permittivity_r2scan": 4.48, "share_of_exact_exchange": 0.223, "orbitals_of_the_edges_r2scan": {"valence": {"O 2p": 0.937, "In 4d": 0.052, "La 4f": 0.008}, "conduction": {"O 2s": 0.246, "O 2p": 0.161, "In 5s": 0.34, "La 5s": 0.021, "La 6s": 0.221, "La 4f": 0.008}}, "gap_eV": {"r²SCAN": 3.483, "HSE06": 4.299, "dielectric-dependent hybrid": 4.78, "that hybrid with spin–orbit coupling": 4.78}, "structure_before_relaxing_A": {"symbols": ["O", "O", "O", "O", "O", "O", "O", "O", "O", "O", "O", "O", "In", "In", "In", "In", "La", "La", "La", "La"], "cell": [[5.839, 0.0, 0.0], [0.0, 5.839, 0.0], [0.0, 0.0, 8.257]], "positions": [[1.313775, 1.605725, -0.20644], [4.233275, 1.313775, 0.20644], [1.605725, 4.525225, -0.20644], [4.525225, 4.233275, 0.20644], [0.291929, 0.0, 2.06425], [2.627571, 2.9195, 2.06425], [1.313775, 1.605725, 4.33494], [4.233275, 1.313775, 3.92206], [1.605725, 4.525225, 4.33494], [4.525225, 4.233275, 3.92206], [-0.291929, 0.0, 6.19275], [3.211429, 2.9195, 6.19275], [0.0, 0.0, 0.0], [2.9195, 2.9195, 0.0], [0.0, 0.0, 4.1285], [2.9195, 2.9195, 4.1285], [2.9195, 0.0, 2.06425], [0.0, 2.9195, 2.06425], [2.9195, 0.0, 6.19275], [0.0, 2.9195, 6.19275]]}, "structure_after_relaxing_A": {"symbols": ["O", "O", "O", "O", "O", "O", "O", "O", "O", "O", "O", "O", "In", "In", "In", "In", "La", "La", "La", "La"], "cell": [[5.839, 0.0, 0.0], [0.0, 5.839, 0.0], [0.0, 0.0, 8.254455]], "positions": [[1.163292, 1.755191, 7.760958], [4.082792, 1.164309, 0.493497], [1.756208, 4.674691, 7.760958], [4.675708, 4.083809, 0.493497], [0.657483, 0.253598, 2.063614], [2.262017, 3.173098, 2.063614], [1.163292, 1.755191, 4.620725], [4.082792, 1.164309, 3.63373], [1.756208, 4.674691, 4.620725], [4.675708, 4.083809, 3.63373], [5.181517, -0.253598, 6.190842], [3.576983, 2.665902, 6.190842], [0.0, 0.0, 0.0], [2.9195, 2.9195, 0.0], [0.0, 0.0, 4.127228], [2.9195, 2.9195, 4.127228], [2.993059, -0.274889, 2.063614], [-0.073559, 2.644611, 2.063614], [2.845941, 0.274889, 6.190842], [0.073559, 3.194389, 6.190842]]}}, {"material": "BaZrO₃", "is_an_ordered_model_of_an_alloy": false, "strains_along_the_cell_vectors_in_the_plane_percent": [-1.82, -1.82], "principal_strains_in_the_plane_percent": [-1.82, -1.82], "strain_along_the_growth_percent": 1.19, "mean_bonds_A": {"Zr–O": 2.093}, "mean_B_O_B_angles_degrees": {"in the plane": 167.8, "across the plane": 180.0}, "electronic_permittivity_r2scan": 4.5, "share_of_exact_exchange": 0.222, "orbitals_of_the_edges_r2scan": {"valence": {"O 2p": 0.99}, "conduction": {"O 2p": 0.009, "Zr 4d": 0.991}}, "gap_eV": {"r²SCAN": 3.818, "HSE06": 4.793, "dielectric-dependent hybrid": 5.291, "that hybrid with spin–orbit coupling": 5.265}, "structure_before_relaxing_A": {"symbols": ["O", "O", "O", "O", "O", "O", "O", "O", "O", "O", "O", "O", "Zr", "Zr", "Zr", "Zr", "Ba", "Ba", "Ba", "Ba"], "cell": [[5.839, 0.0, 0.0], [0.0, 5.839, 0.0], [0.0, 0.0, 8.50299]], "positions": [[1.313775, 1.605725, -0.212583], [4.233275, 1.313775, 0.212583], [1.605725, 4.525225, -0.212583], [4.525225, 4.233275, 0.212583], [0.291939, 0.0, 2.125748], [2.627561, 2.9195, 2.125748], [1.605725, 1.313775, 4.464078], [4.525225, 1.605725, 4.038912], [1.313775, 4.233275, 4.464078], [4.233275, 4.525225, 4.038912], [-0.291939, 0.0, 6.377243], [3.211439, 2.9195, 6.377243], [0.0, 0.0, 0.0], [2.9195, 2.9195, 0.0], [0.0, 0.0, 4.251495], [2.9195, 2.9195, 4.251495], [2.9195, 0.0, 2.125748], [0.0, 2.9195, 2.125748], [2.9195, 0.0, 6.377243], [0.0, 2.9195, 6.377243]]}, "structure_after_relaxing_A": {"symbols": ["O", "O", "O", "O", "O", "O", "O", "O", "O", "O", "O", "O", "Zr", "Zr", "Zr", "Zr", "Ba", "Ba", "Ba", "Ba"], "cell": [[5.839, 0.0, 0.0], [0.0, 5.839, 0.0], [0.0, 4.6e-05, 8.510154]], "positions": [[1.30317, 1.616388, 8.51029], [4.22267, 1.303158, -0.000137], [1.61633, 4.535888, 8.51029], [4.53583, 4.222658, -0.000137], [-3e-05, 1.1e-05, 2.127538], [2.91953, 2.919511, 2.127538], [1.61633, 1.303181, 4.25494], [4.53583, 1.616365, 4.255214], [1.30317, 4.222681, 4.25494], [4.22267, 4.535865, 4.255214], [5.83903, 3.4e-05, 6.382615], [2.91947, 2.919534, 6.382615], [0.0, -0.0, 0.0], [2.9195, 2.9195, 0.0], [-0.0, 2.3e-05, 4.255077], [2.9195, 2.919523, 4.255077], [2.919559, 1.1e-05, 2.127538], [-5.9e-05, 2.919511, 2.127538], [2.919441, 3.4e-05, 6.382615], [5.9e-05, 2.919534, 6.382615]]}}], "superlattice": {"thicknesses_A": {"BaZrO₃": 23.4, "LaInO₃": 26.8}, "atoms_held": [1, 3, 6, 8, 11, 14, 17, 20, 23, 26, 29, 31, 34, 36, 39, 42, 45, 48, 51, 53, 56, 59, 63, 66, 70, 73, 76, 79, 82, 85, 89, 92, 95, 98, 102, 105, 108, 111, 115, 118], "structure_before_relaxing_A": {"symbols": ["O", "O", "O", "O", "O", "O", "O", "O", "O", "O", "O", "O", "O", "O", "O", "O", "O", "O", "O", "O", "O", "O", "O", "O", "O", "O", "O", "O", "O", "O", "O", "O", "O", "Zr", "Zr", "Zr", "Zr", "Zr", "Zr", "Zr", "Zr", "Zr", "Zr", "Zr", "Ba", "Ba", "Ba", "Ba", "Ba", "Ba", "Ba", "Ba", "Ba", "Ba", "Ba", "O", "O", "O", "O", "O", "O", "O", "O", "O", "O", "O", "O", "O", "O", "O", "O", "O", "O", "O", "O", "O", "O", "O", "O", "O", "O", "O", "O", "O", "O", "O", "O", "O", "O", "O", "O", "O", "O", "O", "In", "In", "In", "In", "In", "In", "In", "In", "In", "In", "In", "In", "In", "La", "La", "La", "La", "La", "La", "La", "La", "La", "La", "La", "La", "La"], "cell": [[5.839, 0.0, 0.0], [0.0, 5.839, 0.0], [0.0, 0.000127, 50.229902]], "positions": [[1.30317, 1.616342, 0.000136], [1.30317, 1.616388, 8.51029], [1.30317, 1.616434, 17.020444], [4.22267, 1.303204, 8.510017], [4.22267, 1.30325, 17.020171], [1.61633, 4.535842, 0.000136], [1.61633, 4.535888, 8.51029], [1.61633, 4.535934, 17.020444], [4.53583, 4.222704, 8.510017], [4.53583, 4.22275, 17.020171], [5.83897, 1.1e-05, 2.127538], [5.83897, 5.7e-05, 10.637692], [5.83897, 0.000103, 19.147846], [2.91953, 2.919511, 2.127538], [2.91953, 2.919557, 10.637692], [2.91953, 2.919603, 19.147846], [1.61633, 1.303181, 4.25494], [1.61633, 1.303227, 12.765094], [1.61633, 1.303273, 21.275248], [4.53583, 1.616365, 4.255214], [4.53583, 1.616411, 12.765368], [4.53583, 1.616457, 21.275522], [1.30317, 4.222681, 4.25494], [1.30317, 4.222727, 12.765094], [1.30317, 4.222773, 21.275248], [4.22267, 4.535865, 4.255214], [4.22267, 4.535911, 12.765368], [4.22267, 4.535957, 21.275522], [3e-05, 3.4e-05, 6.382615], [3e-05, 8e-05, 14.892769], [2.91947, 2.919534, 6.382615], [2.91947, 2.91958, 14.892769], [2.91947, 2.919626, 23.402923], [0.0, 0.0, 0.0], [0.0, 4.6e-05, 8.510154], [0.0, 9.2e-05, 17.020308], [2.9195, 2.919546, 8.510154], [2.9195, 2.919592, 17.020308], [0.0, 2.3e-05, 4.255077], [0.0, 6.9e-05, 12.765231], [0.0, 0.000115, 21.275385], [2.9195, 2.919523, 4.255077], [2.9195, 2.919569, 12.765231], [2.9195, 2.919615, 21.275385], [2.919559, 1.1e-05, 2.127538], [2.919559, 5.7e-05, 10.637692], [2.919559, 0.000103, 19.147846], [5.838941, 2.919511, 2.127538], [5.838941, 2.919557, 10.637692], [5.838941, 2.919603, 19.147846], [2.919441, 3.4e-05, 6.382615], [2.919441, 8e-05, 14.892769], [5.9e-05, 2.919534, 6.382615], [5.9e-05, 2.91958, 14.892769], [5.9e-05, 2.919626, 23.402923], [1.163292, 1.755317, 24.97304], [1.163292, 1.755318, 33.227495], [1.163292, 1.755318, 41.48195], [4.082792, 1.164436, 25.960034], [4.082792, 1.164436, 34.214489], [4.082792, 1.164436, 42.468944], [4.082792, 1.164309, 0.493497], [1.756208, 4.674818, 24.97304], [1.756208, 4.674818, 33.227495], [1.756208, 4.674818, 41.48195], [4.675708, 4.083935, 25.960034], [4.675708, 4.083936, 34.214489], [4.675708, 4.083935, 42.468944], [4.675708, 4.083809, 0.493497], [0.657483, 0.253725, 27.530151], [0.657483, 0.253725, 35.784606], [0.657483, 0.253725, 44.039061], [2.262017, 3.173225, 27.530151], [2.262017, 3.173225, 35.784606], [2.262017, 3.173225, 44.039061], [1.163292, 1.755317, 30.087262], [1.163292, 1.755317, 38.341717], [1.163292, 1.755318, 46.596172], [4.082792, 1.164436, 29.100267], [4.082792, 1.164436, 37.354722], [4.082792, 1.164436, 45.609177], [1.756208, 4.674818, 30.087262], [1.756208, 4.674818, 38.341717], [1.756208, 4.674818, 46.596172], [4.675708, 4.083935, 29.100267], [4.675708, 4.083936, 37.354722], [4.675708, 4.083935, 45.609177], [5.181517, 5.585529, 23.402924], [5.181517, 5.585529, 31.657379], [5.181517, 5.585529, 39.911834], [5.181517, 5.585529, 48.166289], [3.576983, 2.666028, 31.657379], [3.576983, 2.666028, 39.911834], [3.576983, 2.666028, 48.166289], [0.0, 0.000127, 25.466537], [0.0, 0.000127, 33.720992], [0.0, 0.000127, 41.975447], [2.9195, 2.919626, 25.466537], [2.9195, 2.919626, 33.720992], [2.9195, 2.919626, 41.975447], [2.9195, 2.9195, -0.0], [0.0, 0.000127, 29.593765], [0.0, 0.000127, 37.84822], [0.0, 0.000127, 46.102675], [2.9195, 2.919626, 29.593765], [2.9195, 2.919626, 37.84822], [2.9195, 2.919626, 46.102675], [2.993059, 5.564238, 27.530151], [2.993059, 5.564238, 35.784606], [2.993059, 5.564238, 44.039061], [5.765441, 2.644738, 27.530151], [5.765441, 2.644738, 35.784606], [5.765441, 2.644737, 44.039061], [2.845941, 0.275016, 23.402924], [2.845941, 0.275016, 31.657379], [2.845941, 0.275016, 39.911834], [2.845941, 0.275016, 48.166289], [0.073559, 3.194516, 31.657379], [0.073559, 3.194515, 39.911834], [0.073559, 3.194515, 48.166289]]}, "structure_after_relaxing_A": {"symbols": ["O", "O", "O", "O", "O", "O", "O", "O", "O", "O", "O", "O", "O", "O", "O", "O", "O", "O", "O", "O", "O", "O", "O", "O", "O", "O", "O", "O", "O", "O", "O", "O", "O", "Zr", "Zr", "Zr", "Zr", "Zr", "Zr", "Zr", "Zr", "Zr", "Zr", "Zr", "Ba", "Ba", "Ba", "Ba", "Ba", "Ba", "Ba", "Ba", "Ba", "Ba", "Ba", "O", "O", "O", "O", "O", "O", "O", "O", "O", "O", "O", "O", "O", "O", "O", "O", "O", "O", "O", "O", "O", "O", "O", "O", "O", "O", "O", "O", "O", "O", "O", "O", "O", "O", "O", "O", "O", "O", "O", "In", "In", "In", "In", "In", "In", "In", "In", "In", "In", "In", "In", "In", "La", "La", "La", "La", "La", "La", "La", "La", "La", "La", "La", "La", "La"], "cell": [[5.839, 0.0, 0.0], [0.0, 5.839, 0.0], [0.0, 0.000127, 50.229902]], "positions": [[1.198908, 1.68242, -0.412619], [1.30317, 1.616388, 8.51029], [1.304899, 1.614528, 16.996934], [4.22267, 1.303204, 8.510017], [4.237545, 1.327868, 17.043951], [1.669522, 4.666465, -0.409669], [1.61633, 4.535888, 8.51029], [1.60476, 4.534006, 16.985611], [4.53583, 4.222704, 8.510017], [4.512993, 4.246504, 17.046007], [6.016299, 0.027479, 2.110754], [5.83897, 5.7e-05, 10.637692], [5.908581, -0.017878, 19.151766], [2.738079, 2.947488, 2.161182], [2.91953, 2.919557, 10.637692], [2.824654, 2.913989, 19.148124], [1.596913, 1.308865, 4.337469], [1.61633, 1.303227, 12.765094], [1.682172, 1.213638, 21.482871], [4.497495, 1.565655, 4.195728], [4.53583, 1.616411, 12.765368], [4.581056, 1.669296, 21.088584], [1.315547, 4.23608, 4.341035], [1.30317, 4.222727, 12.765094], [1.25645, 4.192326, 21.355318], [4.264135, 4.491137, 4.195692], [4.22267, 4.535911, 12.765368], [4.105029, 4.631989, 21.250557], [-0.040676, 0.00389, 6.38577], [3e-05, 8e-05, 14.892769], [2.956454, 2.922429, 6.387614], [2.91947, 2.91958, 14.892769], [3.184285, 2.702905, 23.322068], [-0.059207, 0.032502, 0.009946], [0.0, 4.6e-05, 8.510154], [0.002302, 0.004722, 17.017562], [2.9195, 2.919546, 8.510154], [2.9084, 2.92504, 17.017496], [0.012945, -0.007585, 4.267732], [0.0, 6.9e-05, 12.765231], [-0.025097, 0.014327, 21.281731], [2.904367, 2.911057, 4.243216], [2.9195, 2.919569, 12.765231], [2.929789, 2.943258, 21.279835], [2.919249, -0.028429, 2.163001], [2.919559, 5.7e-05, 10.637692], [2.911028, 0.019051, 19.145278], [5.83423, 2.899796, 2.166213], [5.838941, 2.919557, 10.637692], [5.835407, 2.938441, 19.109513], [2.924985, -0.009812, 6.383924], [2.919441, 8e-05, 14.892769], [-0.006731, 2.910109, 6.384567], [5.9e-05, 2.91958, 14.892769], [0.014549, 2.966178, 23.420323], [1.223936, 1.709657, 25.228527], [1.163292, 1.755318, 33.227495], [1.165926, 1.75855, 41.481213], [4.115128, 1.121428, 25.794389], [4.082792, 1.164436, 34.214489], [4.090795, 1.178883, 42.478996], [4.100832, 1.147599, 0.157919], [1.915482, 4.752899, 25.02628], [1.756208, 4.674818, 33.227495], [1.754874, 4.676889, 41.480256], [4.718165, 4.0586, 25.895675], [4.675708, 4.083936, 34.214489], [4.669823, 4.098264, 42.480824], [4.728922, 4.110557, 0.165394], [0.66326, 0.196815, 27.564343], [0.657483, 0.253725, 35.784606], [0.668251, 0.264305, 44.033576], [2.305724, 3.200197, 27.549023], [2.262017, 3.173225, 35.784606], [2.258235, 3.183465, 44.037618], [1.185875, 1.748517, 30.076667], [1.163292, 1.755317, 38.341717], [1.160397, 1.762701, 46.60949], [4.109144, 1.172951, 29.049355], [4.082792, 1.164436, 37.354722], [4.08473, 1.164336, 45.621665], [1.763387, 4.658215, 30.121676], [1.756208, 4.674818, 38.341717], [1.764377, 4.690116, 46.613529], [4.703312, 4.073234, 29.085134], [4.675708, 4.083936, 37.354722], [4.688885, 4.085773, 45.629406], [5.430294, 5.851791, 23.340986], [5.180994, 5.586169, 31.656891], [5.181517, 5.585529, 39.911834], [5.269853, 5.657443, 48.170455], [3.593833, 2.658157, 31.65933], [3.576983, 2.666028, 39.911834], [3.526345, 2.709558, 48.130659], [0.089387, -0.056521, 25.483013], [0.0, 0.000127, 33.720992], [0.002567, 0.005656, 41.973418], [2.925141, 2.906115, 25.489352], [2.9195, 2.919626, 33.720992], [2.919101, 2.925724, 41.974013], [2.945653, 2.966714, 0.002251], [0.008686, -0.011808, 29.601296], [0.0, 0.000127, 37.84822], [0.022226, 0.004963, 46.090562], [2.951851, 2.926042, 29.598507], [2.9195, 2.919626, 37.84822], [2.903612, 2.929891, 46.092552], [3.017506, 5.577545, 27.48138], [2.993059, 5.564238, 35.784606], [3.003264, 5.573309, 44.044351], [5.823436, 2.616304, 27.514621], [5.765441, 2.644738, 35.784606], [5.759373, 2.650892, 44.043732], [3.000957, 0.208449, 23.450543], [2.846212, 0.273547, 31.658821], [2.845941, 0.275016, 39.911834], [2.875125, 0.293827, 48.186303], [0.092264, 3.193289, 31.644641], [0.073559, 3.194515, 39.911834], [0.037533, 3.18333, 48.180284]]}}, "run_times": ["r²SCAN relaxation of a strained layer in the DFT code, 4 runs (20 atoms): 30 to 165 s each on 16 vCPUs (AMD EPYC, Intel Xeon).", "r²SCAN bands and permittivity of a strained layer in the DFT code, 2 runs (20 atoms): 61 to 112 s each on 16 vCPUs (AMD EPYC, Intel Xeon).", "r²SCAN, HSE06, dielectric-dependent hybrid and spin–orbit levels of a strained layer in the DFT code, 2 runs (20 atoms): 126 to 256 s each on 16 vCPUs (AMD EPYC).", "r²SCAN relaxation of the superlattice (120 atoms): 197 s on 16 vCPUs (AMD EPYC)."]}